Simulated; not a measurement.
{"formula": "Mn2Ni9Te", "space_group": "P4/mmm", "property": "magnetic ground state among collinear orders", "method": {"name": "r²SCAN", "program": "dft", "known_error": "On metals of V to Ni other than oxides and halides in our tests, it told rightly whether a magnet has a net moment or is an antiferromagnet in 82 of 96, made strong magnets' net moments 14% too large on average, and gave moments to 13 of 22 that have no magnetic order. Its competing phases and elements may have used any of our builds. Put on one zero, their energies agreed within 0.13 meV per atom in nine of ten, but about one magnetic run in fifty ended in another state."}, "notes": ["The moments are spins alone, and a site's is that within a sphere whose radius is about 0.4 of its atom's shortest bond.", "A label such as Ni1 counts that element's sites, in the structure's order.", "The values with spin–orbit coupling rest on a further run, with no atom moved and the spins started along c. All the others leave it out.", "Moments that are too large can reverse the polarisation's sign, as they do in iron.", "In our tests r²SCAN made most magnetic metals' net moments too large, a few by over half. A weak moment can be several times too large, and even a large one may not be real."], "caution": "Some of these results are doubtful; see the notes after them.", "values": {"magnetic_order": "ferromagnetic", "kind_of_order_is_decided_in_this_method": false, "net_moment_μB_per_formula_unit": 12.49, "magnetisation_T": 1.03, "site_moments_μB": {"Mn": 3.58, "Ni1": 0.31, "Ni2": 0.78, "Ni3": 0.8, "Ni4": 0.57, "Te": 0.05}, "spin_polarisation_at_fermi_level_percent": -26, "with_spin_orbit": {"sizes_of_spin_moments_μB": {"Mn": 3.58, "Ni": {"from": 0.31, "to": 0.81}}, "net_spin_moment_μB_per_formula_unit": 12.51}, "without_it_on_the_same_k_points": {"sizes_of_spin_moments_μB": {"Mn": 3.58, "Ni": {"from": 0.31, "to": 0.81}}, "net_spin_moment_μB_per_formula_unit": 12.52}, "list_of_orders": [{"order": "parallel spins", "energy_meV_per_magnetic_atom": 0}, {"order": "spins opposed in none of the Mn–Mn pairs at 3.43 Å, none at 3.61 Å and all at 7.40 Å", "energy_meV_per_magnetic_atom": 3.5}, {"order": "spins opposed in all of the Mn–Mn pairs at 3.43 Å, none at 3.61 Å and none at 7.40 Å", "energy_meV_per_magnetic_atom": 50}, {"order": "spins opposed in none of the Mn–Mn pairs at 3.43 Å, 1/4 at 3.61 Å and none at 7.40 Å", "energy_meV_per_magnetic_atom": 51}]}, "structure": {"cell": {"a": 3.613, "c": 10.829}, "sites": [["Mn", "2g", 0, 0, 0.3417], ["Ni", "1c", 0.5, 0.5, 0], ["Ni", "2e", 0, 0.5, 0.5], ["Ni", "2h", 0.5, 0.5, 0.3376], ["Ni", "4i", 0, 0.5, 0.1784], ["Te", "1a", 0, 0, 0]], "relaxed_in": "r²SCAN", "starting_structure": "a calculated one from the Alexandria database"}, "ground_state": {"method": "r²SCAN", "program": "dft", "energy_above_hull_meV_per_atom": 61}, "notes_on_the_results": {"notes": ["By their coarse meshes of k-points, the list's energies can be several meV off.", "The polarisation is averaged over about 0.1 eV, and is negative since it favours the minority spin.", "The magnetic order is undecided, since the lowest states are too close to rank with confidence. One of them has opposed spins and no net moment, and the values are for another. The pairs that Te bridges at over 140° are Ni–Te–Ni at 5.11 Å (180°) and 5.29 Å (180°).", "This is the lowest state found from 14 collinear starts. The list's distances and energies, per magnetic atom, are from rougher runs with fewer k-points, on the structure relaxed from parallel spins. With the full k-points, and relaxed only where that promised a gain, the best other state lies 2.9 meV per magnetic atom higher. The list leaves out further states, from +52 up. The atoms that count as magnetic here are all of the Mn and 8/9 of the Ni."]}}